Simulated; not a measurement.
{"formula": "Ba6Bi2SbI3", "space_group": "C2/m", "property": "electric field gradients and quadrupole couplings", "method": {"name": "r²SCAN+rVV10", "program": "dft", "known_error": "In our tests on 74 crystals, 83 quadrupole couplings of various elements lay typically 10% from the measured ones, and within 25% four times in five, though small ones can be far off."}, "notes": ["The gradients are for atoms at rest. Vzz is the tensor's principal value of largest size. A coupling is the size of eQVzz/h, for the isotope's tabulated quadrupole moment Q (Stone, IAEA, INDC(NDS)-0833, 2021, and for Bi arXiv:2503.19488). A site's number counts its element's sites in the structure's order. The gradients are calculated with harder PAW data than usual, which can change the gradients at elements other than Bi by about a tenth.", "Spin–orbit coupling is left out, which can move the gradients at and beside Bi, Sb and I. In our tests it moved some heavy elements' by next to nothing, and Bi's in Bi₂Se₃ by over half.", "The remaining notes are on the crystal's structure and ground state.", "The ground state's two gaps alone don't show whether spin–orbit coupling has inverted the bands.", "Without spin–orbit coupling, the gap in r²SCAN+rVV10 of a compound of Pb, Bi or Po can be far wider than the real one, as it is in PbTe and Bi₂Te₃.", "With spin–orbit coupling a gap in r²SCAN+rVV10 is usually too narrow, unless the bands are inverted, so it needn't be nearer the real one than the gap without."], "structure": {"cell": {"a": 8.811, "b": 15.259, "c": 8.685, "beta": 109.76}, "sites": [["Ba", "4i", 0.2567, 0, 0.7786], ["Ba", "8j", 0.2391, 0.1652, 0.2215], ["Bi", "4g", 0, 0.3333, 0], ["Sb", "2a", 0, 0, 0], ["I", "2d", 0, 0.5, 0.5], ["I", "4h", 0, 0.167, 0.5]], "relaxed_in": "r²SCAN+rVV10", "starting_structure": "a calculated one from the Alexandria database"}, "values": {"sites": {"Ba1": {"Vzz_1e21_V_per_m2": 3.97, "asymmetry": 0.12, "isotope": "137Ba", "quadrupole_coupling_size_MHz": 22.7, "highest_NQR_line_MHz": 11.4}, "Ba2": {"Vzz_1e21_V_per_m2": 3.89, "asymmetry": 0.12, "isotope": "137Ba", "quadrupole_coupling_size_MHz": 22.2, "highest_NQR_line_MHz": 11.1}, "Bi": {"Vzz_1e21_V_per_m2": 11.9, "asymmetry": 0.0, "Vzz_axis": "at 58° to its shortest bond (to Ba)", "isotope": "209Bi", "quadrupole_coupling_size_MHz": 121, "highest_NQR_line_MHz": 20.2}, "Sb": {"Vzz_1e21_V_per_m2": 5.15, "asymmetry": 0.0, "isotope": "121Sb", "quadrupole_coupling_size_MHz": 67.6, "highest_NQR_line_MHz": 20.3}, "I1": {"Vzz_1e21_V_per_m2": -4.96, "asymmetry": 0.15, "isotope": "127I", "quadrupole_coupling_size_MHz": 82.5, "highest_NQR_line_MHz": 24.6}, "I2": {"Vzz_1e21_V_per_m2": -4.96, "asymmetry": 0.07, "isotope": "127I", "quadrupole_coupling_size_MHz": 82.5, "highest_NQR_line_MHz": 24.7}}}, "ground_state": {"method": "r²SCAN+rVV10", "program": "dft", "energy_above_hull_meV_per_atom": 0, "magnetic_order": "none"}, "notes_on_the_results": {"notes": ["By Löwdin's projections, Bi's p orbital along the axis of Vzz holds 1.35 electrons, and the two across it 1.33 each on average. These counts move charge from anions to cations, so they compare only between sites with like neighbours, and to about 0.03 electron. In our tests an imbalance of under 0.2 electron followed the gradient poorly."]}, "run_times": {"this_property": ["r²SCAN+rVV10 single point with electric field gradients (12 atoms, 80 k-points, 800 eV cutoff): 53 s on 16 vCPUs (Intel Xeon).", "r²SCAN+rVV10 single point (12 atoms, 80 k-points): 23 s on 16 vCPUs (Intel Xeon).", "Together these used 20 vCPU-minutes."]}}